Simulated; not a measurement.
{"material": "amorphous Ta₈₈La₁₂ oxide", "nominal_atomic_percent": {"La": 3.55, "O": 70.41, "Ta": 26.04}, "how_its_cells_were_made": "The learned potential PET-MAD-S 1.6 cooled 6 melts of about 101 atoms (starting temperature 4000 to 4500 K) at 89 to 98 K/ps, with its pressure corrected to DFT's, to 45% of their starting temperature, and then to 300 K in a few ps. VASP, in r²SCAN+rVV10 without spin, then relaxed each glass's atoms and volume at 0 K. Springs kept the hot anions from pairing. So fast a quench leaves more disorder than a real glass has, and the composition may really crystallise or unmix.", "cell": "Number 1 of 6. One cell's values scatter about the glass's.", "atoms_in_the_cell": {"La": 4, "O": 71, "Ta": 26}, "structure": {"method": "A learned potential's quench, last relaxed in r²SCAN+rVV10 by our DFT code.", "cubic_cell_side_angstrom": 11.251, "positions_angstrom": {"La": [[2.39, 6.63, 10.73], [6.5, 6.82, 0.13], [4.41, 1.41, 3.25], [0.66, 1.22, 7.24]], "O": [[3.03, 1.35, 8.42], [7.34, 2.23, 6.27], [2.25, 4.46, 0.65], [1.51, 2.36, 10.39], [2.93, 0.3, 5.85], [6.96, 9.11, 9.61], [4.65, 5.42, 0.22], [10.14, 2.79, 11.04], [4.26, 10.12, 7.96], [8.75, 7.11, 10.36], [4.12, 3.12, 5.07], [4.93, 7.38, 6.96], [10.28, 7.63, 8.29], [1.9, 8.86, 5.86], [6.8, 5.55, 2.33], [5.64, 2.9, 1.4], [9.93, 8.12, 1.54], [3.7, 4.0, 2.67], [10.04, 5.71, 1.84], [8.21, 0.68, 4.42], [4.88, 4.63, 7.39], [4.45, 7.84, 9.91], [2.8, 8.11, 1.28], [0.48, 2.74, 4.97], [10.83, 3.38, 7.52], [0.34, 7.94, 10.74], [3.58, 9.93, 3.59], [4.84, 0.14, 10.37], [8.87, 3.78, 3.27], [8.1, 2.04, 1.47], [11.24, 10.48, 0.67], [0.39, 0.1, 5.09], [5.62, 0.53, 5.54], [2.11, 10.74, 10.36], [0.49, 2.83, 2.06], [0.75, 9.44, 3.23], [6.54, 6.11, 9.03], [10.53, 8.36, 5.81], [7.41, 4.54, 6.73], [0.07, 5.25, 10.85], [7.8, 7.44, 7.0], [2.21, 7.69, 8.38], [5.62, 8.42, 1.61], [9.37, 1.27, 6.83], [2.03, 0.76, 3.27], [9.24, 9.5, 3.83], [3.96, 6.8, 3.53], [0.62, 9.74, 8.16], [7.65, 4.25, 0.24], [5.56, 5.28, 5.17], [11.01, 0.71, 9.37], [8.4, 3.22, 8.89], [8.57, 10.36, 1.42], [6.38, 3.04, 3.94], [6.18, 0.18, 2.48], [8.76, 9.85, 7.18], [2.01, 3.39, 7.07], [9.73, 4.44, 5.68], [6.5, 0.18, 7.9], [10.21, 0.56, 2.81], [7.65, 0.92, 10.39], [2.36, 5.12, 5.25], [9.55, 9.73, 9.79], [8.61, 6.85, 4.37], [5.0, 2.31, 7.37], [7.17, 9.71, 5.39], [0.62, 6.12, 6.97], [2.85, 5.03, 9.09], [4.13, 2.94, 10.11], [3.34, 1.7, 0.96], [0.18, 5.44, 4.26]], "Ta": [[4.38, 0.51, 6.98], [0.16, 10.34, 9.99], [8.36, 2.73, 10.72], [0.57, 8.06, 7.16], [6.39, 6.11, 7.27], [0.62, 3.51, 0.3], [10.28, 6.83, 0.16], [5.84, 3.4, 5.87], [7.97, 0.46, 2.52], [8.7, 8.53, 5.3], [3.86, 5.02, 4.25], [3.49, 3.58, 8.25], [0.57, 4.51, 6.04], [6.48, 10.94, 9.68], [1.84, 10.22, 4.55], [9.69, 5.43, 3.68], [3.95, 8.29, 8.24], [4.09, 3.74, 0.69], [10.38, 9.79, 2.18], [7.69, 0.2, 6.13], [0.39, 1.57, 3.53], [4.05, 8.38, 2.53], [8.97, 3.19, 7.04], [7.16, 3.79, 2.33], [3.08, 1.07, 10.45], [8.71, 8.55, 8.65]]}}, "density": {"method": "The volume that VASP's r²SCAN+rVV10 gave after the learned potential's quench.", "known_error": "It was 4% from the measured density (root mean square) in 45 oxide glasses and dense films.", "g_per_cm3": 7.46}, "thermal_conductivity": {"method": "Calculated by the harmonic theory of Allen and Feldman, in r²SCAN+rVV10 without spin, by our plane-wave PAW DFT code. That relaxed the cell's atoms again at its volume, to 0.003 eV/Å, and found its force constants by perturbation theory, at 500 eV and Γ. They were interpolated to 4×4×4 wavevectors, with the long-ranged forces of the Born charges. A mode's diffusivity sums its couplings to the others by the heat flux, and we gave that sum's delta function a Gaussian's standard deviation of 1 meV, which is four spacings of the lower half of the modes. The modes have Bose–Einstein statistics, and the structure is frozen at every temperature. Anharmonicity, the long free paths of sound waves, any electrons' heat and a film's interfaces are left out.", "known_error": "It usually reads low, and it failed its check on films. For about 55 bulk oxide glasses at room temperature, it gave a median 0.8 of the measured value, and 0.65 to 1.1 for eight in ten. About a quarter of those were measured as diffusivities, which we multiplied by our own heat capacities. For 19 oxide and nitride films the median was 0.8 too, but that range was 0.5 to 1.6, and it predicted the changes between one laboratory's films no better than assuming none. In–Zn and In–Ga–Zn oxides read 0.45 to 0.75, and no oxide of Hf or Zr could be checked. Other temperatures are nearly unchecked, and the cold values can be much lower still, as Si₃N₄'s was at 100 K.", "at_300_k_w_per_m_k": 0.65, "along_x_y_and_z_at_300_k_w_per_m_k": [0.666, 0.6, 0.685], "by_temperature_w_per_m_k": {"100 K": 0.354, "150 K": 0.468, "200 K": 0.549, "250 K": 0.607, "300 K": 0.65, "400 K": 0.707, "500 K": 0.741, "600 K": 0.761}}, "dielectric_response": {"method": "Perturbation theory in r²SCAN+rVV10 by our DFT code, on a shifted 2×2×2 mesh, with the ions' part from the harmonic modes at Γ. One soft mode can dominate that part in a cell.", "known_error": "These weren't themselves checked against measurements. In 356 oxide cells both constants were a median 2% above those of a method in VASP, whose static constant erred by about 25% against measured oxides. That one was 1.6 to 1.8 times too high for five of nine films with much La or Zr, and only 0.4 to 0.6 of the four highest measured constants, those of Nb₂O₅, SrTa₂O₆, LaLuO₃ and a bismuth borate.", "electronic_dielectric_constant": 4.22, "static_dielectric_constant": 17.3, "mean_born_charges_e": {"La": 4.49, "O": -2.44, "Ta": 5.98}}, "run_times": ["r²SCAN+rVV10 relaxation, perturbation theory with a field and Allen–Feldman sums in our DFT code (101 atoms): 801 s on 16 vCPUs (AMD EPYC)."]}